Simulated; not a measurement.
{"formula": "BiCdS2Br", "space_group": "C2/m", "property": "point defect", "of": {"defect": "F on S's site", "site": ["S", "4i", 0.3563, 0, 0.9464]}, "method": {"name": "HSE06 supercell at one k-point, with the atoms held where r²SCAN left them after a search in PBEsol, and corrected for its size", "program": "VASP 6.6.1, with our DFT code for the band gap and the permittivities, and pydefect 0.10.1 for the correction"}, "notes": ["Only the nearest neighbours are listed, so longer bonds may be left out.", "In such a compound of Bi, HSE06's gap may be too wide as well as too narrow, and the levels' depths err with it.", "The remaining notes are on the crystal's structure and ground state.", "Without spin–orbit coupling, the gap in r²SCAN of a compound of Pb, Bi or Po can be far wider than the real one, as it is in PbTe and Bi₂Te₃.", "With spin–orbit coupling a gap in r²SCAN is usually too narrow, so it needn't be nearer the real one than the gap without."], "caution": "Some of these results are doubtful; see the notes after them.", "values": {"host_band_gap_eV": 2.58, "stable_charges": null, "transition_levels": [{"charges": "+1/-1", "above_valence_band_eV": null, "below_conduction_band_eV": null}]}, "structure": {"cell": {"a": 13.073, "b": 4.03, "c": 9.656, "beta": 91.58}, "sites": [["Bi", "4i", 0.283, 0, 0.1941], ["Cd", "2a", 0, 0, 0], ["Cd", "2c", 0, 0, 0.5], ["S", "4i", 0.0812, 0, 0.7564], ["S", "4i", 0.3563, 0, 0.9464], ["Br", "4i", 0.3625, 0, 0.57]], "relaxed_in": "r²SCAN", "starting_structure": "a measured one from the Crystallography Open Database"}, "ground_state": {"method": "r²SCAN", "program": "our DFT code", "energy_above_hull_meV_per_atom": 0, "magnetic_order": "none"}, "notes_on_the_results": {"notes": ["Charges from +1 to −1 were calculated, in a supercell of 50 atoms whose images lie 9.7 Å apart. There, at one mean-value k-point, away from Γ, VASP relaxed 13 defect structures with PBEsol, and then, with r²SCAN, the best at each charge that the defect held. A relaxation stops, often at its first step in the second functional, once it is predicted to gain under 4 meV more in the first or 8 meV in the second, and that gain is counted. One that runs out of steps may have up to 50 meV left. The size correction (after Kumagai and Oba) uses a static permittivity of 15 to 53 by axis. Of two sites it is on the one that is lowest at a charge of +1, by 0.02 eV in PBEsol. Its other charges were started only there, and on another site its levels may differ.", "VASP then ran HSE06 on four of the defect's structures and on the perfect cell, with the atoms held. Those are the states that were stable in r²SCAN or might become so, and the hybrid hasn't tested any other charge. The valence-band top is the perfect cell's highest level, moved by r²SCAN's step from its k-point to the true top, and the gap of 2.6 eV is HSE06's by our DFT code. These values leave out spin–orbit coupling, which narrows the ground state's gap by 0.43 eV.", "As the Fermi level rises through the gap, the defect's charge seems to go from +1 to −1. (+1/−1) isn't settled: at a charge of 0, the study in r²SCAN, with self-interaction taken out, traps its electron, and the hybrid binds it less than that study does, and by under 0.6 eV if at all, on a structure from that study. Whatever that state's energy, the charges +1 and −1 cross 2.21 eV above the valence-band top and 0.37 eV below the conduction-band bottom, so the donor level is at least that deep. The charge of −1 may not be stable at all, since the state at a charge of 0 may lie lower.", "Counting from the valence-band top, the study from r²SCAN's energies, in the same gap, has (+1/0) at 2.20 eV; (0/−1) at 2.21 eV. That study's energy at a charge of 0 isn't plain r²SCAN's, whose self-interaction tends to spread a carrier. The trapped electron's energy is taken from its orbital, as calculated in the same structure without that carrier.", "At a charge of +1, it has 3 Bi at 2.20 to 2.96 Å, where S had 3 Bi at 2.60 to 3.01 Å and 2 Cd at 2.79 Å (of which 2 Cd are now 3.28 to 3.31 Å away), and lies 0.6 Å off the site. At a charge of −1, it has 2 Cd at 2.36 Å and 1 Bi at 2.36 Å, where S had 3 Bi at 2.60 to 3.01 Å and 2 Cd at 2.79 Å (of which 2 Bi are now 3.57 Å away), and lies 1.0 Å off the site, and one Bi atom has moved 0.7 Å towards the defect's site.", "With self-interaction taken out, the study in r²SCAN traps an electron 0.38 eV from the conduction-band bottom, at a charge of 0. Methods can differ by half an eV or more on such a carrier, even on one structure.", "These further numbers aren't settled. A state at a charge of 0 isn't counted, since a carrier is bound less than in r²SCAN with its self-interaction taken out. If it is counted, then by HSE06's own states, at +1, 0 and −1, the metastable (+1/0) lies 0.17 eV below the conduction-band bottom."], "on_the_method": {"known_error": "Twenty donors' levels were 0.13 eV from measured ones on average, but the eight deeper than 0.1 eV were 0.3 off and the worst 1.2."}}, "run_times": {"this_property": ["Our DFT code, r²SCAN single point, 2 runs (10 atoms): 8 s (40 k-points) and 15 s (162 k-points) on 4 vCPUs (AMD EPYC).", "Our DFT code, HSE06 single point with band energies (10 atoms, 48 k-points, bands at 1 k-point): 42 s on 16 vCPUs (AMD EPYC).", "Our DFT code, r²SCAN single point with band energies (10 atoms, 96 k-points, bands at 4 k-points): 19 s on 4 vCPUs (Intel Xeon).", "Our DFT code, r²SCAN DFPT Γ-point phonons, permittivity and Born charges with their ground state (10 atoms, 60 k-points, further k-points of its own for the field's response): 53 s on 16 vCPUs (AMD EPYC).", "pydefect, finite-size charge corrections, 21 runs: 2 to 4 s each on 4 vCPUs, summing to 51 s.", "Its runs, timed or not, include those on the perfect crystal, and the semilocal search for the defect's structures."]}}